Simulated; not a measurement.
{"material": "amorphous Si₉₁Zr₉ oxynitride with 39% N", "nominal_atomic_percent": {"N": 24.41, "O": 38.18, "Si": 34.04, "Zr": 3.37}, "how_its_cells_were_made": "The learned potential PET-MAD-S 1.6 cooled 6 melts of about 98 atoms (starting temperature 3800 to 4300 K) at 85 to 95 K/ps, with its pressure corrected to DFT's, to 45% of their starting temperature, and then to 300 K in a few ps. VASP, in r²SCAN+rVV10 without spin, then relaxed each glass's atoms and volume at 0 K. Springs kept the hot anions from pairing. So fast a quench leaves more disorder than a real glass has, and the composition may really crystallise or unmix.", "cell": "Number 4 of 6. One cell's values scatter about the glass's.", "atoms_in_the_cell": {"N": 24, "O": 36, "Si": 33, "Zr": 3}, "structure": {"method": "A learned potential's quench, last relaxed in r²SCAN+rVV10 by our DFT code.", "cubic_cell_side_angstrom": 10.763, "positions_angstrom": {"N": [[5.39, 4.04, 8.03], [7.51, 7.71, 10.34], [1.24, 8.93, 4.22], [10.0, 3.21, 2.01], [6.35, 4.76, 5.8], [2.86, 8.55, 2.36], [9.21, 5.82, 8.92], [3.64, 6.38, 1.08], [7.24, 7.61, 2.37], [3.56, 5.48, 6.51], [9.04, 5.91, 1.02], [3.1, 4.73, 9.35], [10.55, 7.49, 10.52], [2.51, 8.24, 10.35], [10.1, 4.3, 4.86], [9.63, 0.68, 8.4], [10.36, 3.17, 9.96], [1.09, 5.08, 0.7], [5.18, 8.61, 0.31], [4.75, 5.3, 3.61], [7.65, 3.44, 9.18], [9.28, 3.89, 7.29], [6.69, 9.87, 3.84], [1.03, 4.38, 7.03]], "O": [[7.52, 2.58, 0.91], [3.34, 10.66, 9.09], [3.23, 2.34, 8.45], [1.67, 2.51, 1.13], [1.3, 6.44, 8.38], [7.18, 7.6, 5.17], [5.38, 1.2, 4.94], [6.26, 3.15, 3.57], [9.65, 1.0, 0.46], [1.3, 2.86, 3.67], [9.23, 8.78, 4.0], [10.41, 7.49, 5.95], [7.67, 5.24, 3.44], [3.78, 4.06, 1.16], [1.98, 0.45, 2.75], [2.29, 6.33, 4.11], [5.58, 9.45, 6.19], [7.37, 9.98, 1.22], [1.49, 0.67, 7.32], [1.34, 8.94, 8.38], [7.34, 1.28, 7.06], [6.22, 5.34, 1.32], [5.2, 2.67, 10.23], [8.38, 1.05, 2.78], [5.7, 0.98, 2.31], [10.53, 1.86, 6.0], [4.52, 7.43, 5.09], [5.91, 6.89, 7.33], [1.15, 1.05, 9.8], [7.11, 0.91, 9.68], [4.14, 8.4, 8.24], [3.83, 10.12, 4.33], [0.43, 6.99, 2.48], [3.69, 2.36, 3.14], [10.25, 10.08, 6.07], [7.38, 9.62, 8.22]], "Si": [[2.21, 2.04, 2.6], [3.7, 6.04, 4.82], [10.66, 0.57, 6.98], [7.61, 5.97, 2.0], [1.11, 7.74, 9.5], [2.91, 9.13, 8.94], [9.17, 4.08, 9.02], [10.49, 8.84, 5.05], [3.63, 8.06, 0.87], [10.6, 3.52, 3.55], [1.72, 7.58, 3.24], [2.32, 5.16, 7.79], [6.78, 8.47, 0.95], [7.65, 8.43, 3.84], [6.82, 2.43, 10.22], [2.81, 5.1, 0.28], [6.3, 4.67, 4.14], [5.8, 7.85, 5.95], [5.23, 5.28, 6.96], [5.36, 10.34, 4.84], [2.3, 1.06, 8.67], [8.93, 6.82, 10.26], [7.87, 0.4, 8.32], [2.51, 9.85, 3.44], [10.58, 3.45, 6.25], [10.33, 1.41, 9.8], [4.28, 3.42, 9.1], [0.41, 3.5, 0.69], [4.67, 5.28, 1.87], [10.72, 6.36, 1.08], [8.88, 1.97, 1.53], [7.06, 0.11, 2.51], [5.2, 1.96, 3.49]], "Zr": [[7.21, 3.26, 7.12], [6.02, 8.41, 9.01], [10.28, 5.93, 7.12]]}}, "density": {"method": "The volume that VASP's r²SCAN+rVV10 gave after the learned potential's quench.", "known_error": "It was 4% from the measured density (root mean square) in 45 oxide glasses and dense films.", "g_per_cm3": 2.81}, "thermal_conductivity": {"method": "Calculated by the harmonic theory of Allen and Feldman, in r²SCAN+rVV10 without spin, by our plane-wave PAW DFT code. That relaxed the cell's atoms again at its volume, to 0.003 eV/Å, and found its force constants by perturbation theory, at 500 eV and Γ. They were interpolated to 4×4×4 wavevectors, with the long-ranged forces of the Born charges. A mode's diffusivity sums its couplings to the others by the heat flux, and we gave that sum's delta function a Gaussian's standard deviation of 1.7 meV, which is four spacings of the lower half of the modes. The modes have Bose–Einstein statistics, and the structure is frozen at every temperature. Anharmonicity, the long free paths of sound waves, any electrons' heat and a film's interfaces are left out.", "known_error": "It usually reads low, and it failed its check on films. For about 55 bulk oxide glasses at room temperature, it gave a median 0.8 of the measured value, and 0.65 to 1.1 for eight in ten. About a quarter of those were measured as diffusivities, which we multiplied by our own heat capacities. For 19 oxide and nitride films the median was 0.8 too, but that range was 0.5 to 1.6, and it predicted the changes between one laboratory's films no better than assuming none. In–Zn and In–Ga–Zn oxides read 0.45 to 0.75, and no oxide of Hf or Zr could be checked. Other temperatures are nearly unchecked, and the cold values can be much lower still, as Si₃N₄'s was at 100 K.", "at_300_k_w_per_m_k": 0.936, "along_x_y_and_z_at_300_k_w_per_m_k": [1.0, 0.954, 0.85], "by_temperature_w_per_m_k": {"100 K": 0.396, "150 K": 0.594, "200 K": 0.741, "250 K": 0.851, "300 K": 0.936, "400 K": 1.05, "500 K": 1.13, "600 K": 1.18}}, "dielectric_response": {"method": "Perturbation theory in r²SCAN+rVV10 by our DFT code, on a shifted 2×2×2 mesh, with the ions' part from the harmonic modes at Γ. One soft mode can dominate that part in a cell.", "known_error": "These weren't themselves checked against measurements. In 356 oxide cells both constants were a median 2% above those of a method in VASP, whose static constant erred by about 25% against measured oxides. That one was 1.6 to 1.8 times too high for five of nine films with much La or Zr, and only 0.4 to 0.6 of the four highest measured constants, those of Nb₂O₅, SrTa₂O₆, LaLuO₃ and a bismuth borate.", "electronic_dielectric_constant": 3.05, "static_dielectric_constant": 6.04, "mean_born_charges_e": {"N": -2.23, "O": -1.82, "Si": 3.23, "Zr": 4.15}}, "run_times": ["r²SCAN+rVV10 relaxation, perturbation theory with a field and Allen–Feldman sums in our DFT code (96 atoms): 351 s on 16 vCPUs (AMD EPYC)."]}